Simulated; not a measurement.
{"formula": "Ba4CaMg5", "space_group": "P4/mmm", "property": "relaxed structure and formation energy", "method": {"name": "r²SCAN", "program": "dft", "known_error": "On alloys and other crystals with few anions or none in our tests, it missed measured formation enthalpies by 0.05 eV per atom and volumes by 1.5% on average. Its competing phases and elements may have used any of our builds. Put on one zero, their energies agreed within 0.13 meV per atom in nine of ten, but about one magnetic run in fifty ended in another state."}, "notes": ["A learned potential took the relaxation's first steps, and DFT finished it. No distortion of lower symmetry was looked for, except any that an order of spins or orbitals brings, so the crystal may be unstable against one.", "The hull is built from a list of measured and predicted phases of these elements, in the same method. Most of those were relaxed by a learned potential and then loosely by DFT, which in a few left the potential's cell as it was.", "The states at the Fermi level are averaged over about 0.1 eV.", "A label such as Ba1 counts that element's sites, in the structure's order.", "The formation energy is relative to bcc Ba, fcc Ca and hcp Mg.", "Our list of phases has no other structure of this formula, so none was compared."], "values": {"formation_energy_eV_per_atom": -0.051, "energy_above_hull_meV_per_atom": 32, "cohesive_energy_eV_per_atom": 1.93, "band_gap_eV": 0.0, "states_at_fermi_level_per_eV_per_atom": 0.78, "unenhanced_sommerfeld_coefficient_mJ_per_K2_per_mol_of_atoms": 1.83, "density_g_per_cm3": 2.97, "volume_Å3_per_atom": 39.73, "magnetic_order": "none", "dimensions_of_bonding": 3, "is_polar": false, "nearest_neighbours_Å": {"Mg–Mg": 3.43, "Ca–Mg": 3.48, "Ba–Mg": 3.77}, "neighbours": {"Ba1": "8 Mg (4 at 3.78 and 4 at 3.84 Å), 1 Ca at 4.07 Å and 4 Ba at 4.28 Å", "Ba2": "8 Mg at 3.77 Å and 4 Ba at 4.28 Å", "Ca": "8 Mg at 3.48 Å and 2 Ba at 4.07 Å", "Mg1": "8 Ba at 3.77 Å", "Mg2": "1 Mg at 3.43 Å, 4 Ca at 3.48 Å and 4 Ba at 3.84 Å", "Mg3": "8 Ba (4 at 3.77 and 4 at 3.78 Å)"}, "lowest_mixture_of_other_formulas": [{"formula": "BaMg2", "space_group": "P6_3/mmc", "share_of_atoms": 0.45, "formation_energy_eV_per_atom": -0.097, "structure_is_from": "the Materials Project"}, {"formula": "CaMg2", "space_group": "P6_3/mmc", "share_of_atoms": 0.3, "formation_energy_eV_per_atom": -0.131, "structure_is_from": "the Materials Project"}, {"formula": "Ba", "share_of_atoms": 0.25}], "energy_above_that_mixture_meV_per_atom": 32}, "structure": {"cell": {"a": 4.284, "c": 21.646}, "sites": [["Ba", "2g", 0, 0, 0.1881], ["Ba", "2g", 0, 0, 0.3962], ["Ca", "1a", 0, 0, 0], ["Mg", "1d", 0.5, 0.5, 0.5], ["Mg", "2h", 0.5, 0.5, 0.0792], ["Mg", "2h", 0.5, 0.5, 0.2925]], "relaxed_in": "r²SCAN", "before_relaxation": {"source": "a calculated one from the Alexandria database", "space_group": "P4/mmm", "cell": {"a": 4.27, "c": 21.581}, "sites": [["Ba", "2g", 0, 0, 0.1873], ["Ba", "2g", 0, 0, 0.3962], ["Ca", "1a", 0, 0, 0], ["Mg", "1d", 0.5, 0.5, 0.5], ["Mg", "2h", 0.5, 0.5, 0.0797], ["Mg", "2h", 0.5, 0.5, 0.2921]]}}, "notes_on_the_results": {"notes": ["The relaxed crystal is itself among the listed phases, one from Alexandria.", "No lower state came from starting with parallel or opposed spins."]}, "run_times": {"relaxation_and_ground_state": ["The learned potential PET-MAD, first guess at the structure, which DFT may not use (10 atoms): 12 s on 4 vCPUs (AMD EPYC).", "r²SCAN single point, 10 runs (10 atoms): from 11 s (98 k-points, light settings) to 44 s (98 k-points, spin-polarised, light settings) on 4 vCPUs (AMD EPYC), summing to 4.7 min.", "r²SCAN single point, 2 runs (20 atoms, spin-polarised, light settings): 11 s (49 k-points) and 13 s (50 k-points) on 16 vCPUs (AMD EPYC).", "r²SCAN relaxation, 2 runs (10 atoms): 11 s (98 k-points, 5 steps) and 13 s (256 k-points, 4 steps) on 16 vCPUs (AMD EPYC).", "r²SCAN single point with band energies (10 atoms, 128 k-points, bands at 70 k-points): 12 s on 16 vCPUs (AMD EPYC).", "Together these used 36 vCPU-minutes."]}}